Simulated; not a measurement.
{"material": "amorphous Zr₀.₉Zn₀.₁O₁.₉ on GaN", "family": "amorphous insulators on GaN and silicon carbide", "design": {"channel": "GaN", "host": "Zr", "guest": "Zn", "share": 0.1, "nitrogen": 0}, "what": "one cell of amorphous Zr₀.₉Zn₀.₁O₁.₉", "formula": "Zn4Zr32O68", "method": "Quenched from the melt with the learned potential PET-MAD, which also gave the vibrations, and relaxed with its cell in r²SCAN (our DFT code). The gap with vibrations is from one snapshot, so its difference from the gap at rest is noisy. A gap is at Γ. It passes over one filled level for every 20 anions, and up to as many empty ones that are spread over fewer than ten atoms. The optical permittivity is from r²SCAN in VASP.", "check_against_measurements": {"summary": "Barriers for holes were compared with 18 photoemission values from three groups, mostly of simple oxides on GaN. A change of insulator within one group's values was 0.63 eV off, against 1.03 eV for predicting no change, but among the metal oxides alone it was hardly better than predicting no change. Barriers for electrons failed the same check (1.6 eV off, no better than no change), and oxynitrides, the interface's own dipole and the other properties are unchecked.", "properties": {"barrier for holes": {"bar": "missed, with an error in a change of 0.63 eV, where 0.5 was allowed and predicting no change gives 1.03", "least_change_taken_as_resolved": "0.65 eV"}}, "failed": {"barrier for electrons": "an error in a change of 1.63 eV, against a bar of 0.50 and 1.60 for predicting no change"}}, "known_limit": "Against 12 measured cases on GaN and SiC, ten of this method's conduction edges were within about 0.8 eV, as often high as low. MgO's was about 3 eV too low, and that of an oxide of Al and Ti 1.5 eV too high. So a change in the barrier for electrons between insulators was no better than predicting none.", "caveats": ["By our own rule, a cell is partly crystallised if its cations' strongest Bragg peak is over half a perfect crystal's. Glassy ones have 0.15 to 0.4 of it, and some lie between.", "The hybrid's gaps of these glasses can miss those of real films by about 2 eV either way. Silica's is 9.9 eV against a measured 8.9 (Afanas'ev and Stesmans, 2000), and MgO's barriers on GaN are 2.3 eV for holes and 0.1 for electrons, against a measured 1.2 and 2.8 (Supardan and colleagues, 2019)."], "quench_ps": 13.8, "partly_crystallised": false, "density_g_cm3": 5.158, "optical_permittivity_zz": 4.416, "gap_ev": {"r2scan": 4.207, "hse06": 5.301, "dielectric_dependent_pbe0": 5.841, "dielectric_dependent_pbe0_with_vibrations": 5.474}, "cations": {"Zn": {"anions_around": 4.0, "median_bond_angstrom": 1.945}, "Zr": {"anions_around": 6.25, "median_bond_angstrom": 2.126}}, "largest_force_left_ev_angstrom": 0.05, "structure_from_learned_potential": {"lattice_angstrom": [[11.134, 0.0, 0.0], [0.0, 11.134, 0.0], [0.0, 0.0, 11.134]], "sites_fractional": [["O", 0.8496, 0.1186, 0.009], ["O", 0.539, 0.3039, 0.2217], ["O", 0.2323, 0.5055, 0.2968], ["O", 0.5883, 0.4409, 0.6129], ["O", 0.8864, 0.3022, 0.8641], ["O", 0.4934, 0.9717, 0.105], ["Zr", 0.6958, 0.2172, 0.3116], ["Zr", 0.3747, 0.865, 0.0328], ["Zr", 0.4876, 0.3394, 0.4913], ["O", 0.1859, 0.193, 0.7783], ["Zr", 0.6103, 0.4952, 0.2075], ["O", 0.69, 0.4679, 0.8176], ["O", 0.3366, 0.0436, 0.4818], ["Zr", 0.0119, 0.1658, 0.8139], ["Zr", 0.2471, 0.1914, 0.5907], ["O", 0.4212, 0.2766, 0.6486], ["Zr", 0.1728, 0.7008, 0.2777], ["O", 0.3505, 0.3834, 0.8775], ["O", 0.2142, 0.9236, 0.9589], ["O", 0.0374, 0.7427, 0.8933], ["Zr", 0.2631, 0.2428, 0.9524], ["Zr", 0.7412, 0.9678, 0.0645], ["Zr", 0.8777, 0.8277, 0.836], ["O", 0.6345, 0.0557, 0.9275], ["O", 0.0534, 0.3031, 0.2164], ["O", 0.9723, 0.7815, 0.6714], ["Zr", 0.6982, 0.8071, 0.3628], ["O", 0.7734, 0.9464, 0.7355], ["O", 0.6933, 0.9766, 0.4588], ["O", 0.8994, 0.8863, 0.0086], ["Zn", 0.1982, 0.9424, 0.7935], ["O", 0.0872, 0.1948, 0.9855], ["O", 0.4791, 0.5547, 0.838], ["O", 0.2291, 0.4025, 0.0711], ["Zr", 0.3253, 0.5437, 0.9841], ["O", 0.1729, 0.0087, 0.635], ["Zr", 0.5084, 0.9875, 0.4807], ["O", 0.1865, 0.3586, 0.608], ["O", 0.4275, 0.836, 0.5734], ["Zn", 0.0011, 0.9543, 0.6277], ["O", 0.3936, 0.1288, 0.9284], ["O", 0.2597, 0.6296, 0.8335], ["O", 0.3045, 0.7313, 0.3982], ["Zr", 0.9585, 0.1965, 0.4563], ["Zr", 0.7254, 0.2168, 0.8949], ["Zr", 0.4712, 0.669, 0.4333], ["Zn", 0.9538, 0.6828, 0.5208], ["O", 0.0154, 0.7716, 0.2072], ["O", 0.4069, 0.596, 0.5879], ["O", 0.5887, 0.7356, 0.7471], ["Zr", 0.5875, 0.9249, 0.7987], ["O", 0.6218, 0.6573, 0.2823], ["Zr", 0.6192, 0.6457, 0.9241], ["Zr", 0.9578, 0.9153, 0.3202], ["O", 0.3381, 0.2145, 0.1342], ["O", 0.678, 0.2157, 0.7285], ["O", 0.5767, 0.2951, 0.9532], ["O", 0.55, 0.1784, 0.4276], ["O", 0.4394, 0.4938, 0.1265], ["O", 0.0153, 0.5066, 0.7852], ["O", 0.3231, 0.3192, 0.4169], ["O", 0.6691, 0.1179, 0.1605], ["Zr", 0.3509, 0.3713, 0.233], ["Zr", 0.0702, 0.4733, 0.1573], ["O", 0.8318, 0.5565, 0.5499], ["O", 0.2496, 0.8241, 0.1625], ["O", 0.5678, 0.0261, 0.6509], ["O", 0.4497, 0.7001, 0.0107], ["O", 0.2278, 0.7909, 0.68], ["Zr", 0.516, 0.3754, 0.7847], ["Zr", 0.5013, 0.1537, 0.0746], ["O", 0.1305, 0.171, 0.4582], ["O", 0.9288, 0.0057, 0.4819], ["O", 0.8784, 0.1435, 0.2889], ["O", 0.682, 0.8284, 0.9456], ["O", 0.4194, 0.8742, 0.8412], ["O", 0.77, 0.2213, 0.482], ["Zr", 0.9865, 0.1599, 0.1334], ["O", 0.6365, 0.7004, 0.5143], ["O", 0.688, 0.5468, 0.0527], ["Zr", 0.3968, 0.7084, 0.724], ["O", 0.8691, 0.7754, 0.4085], ["Zr", 0.1457, 0.4487, 0.4651], ["O", 0.0473, 0.9985, 0.1721], ["O", 0.0183, 0.5563, 0.314], ["O", 0.1108, 0.8475, 0.4041], ["O", 0.7834, 0.9008, 0.2279], ["O", 0.1731, 0.6253, 0.0886], ["Zr", 0.1026, 0.6537, 0.7392], ["Zr", 0.8739, 0.4868, 0.8832], ["Zr", 0.6921, 0.5879, 0.648], ["Zr", 0.2522, 0.8819, 0.5178], ["O", 0.926, 0.1594, 0.6503], ["Zn", 0.8663, 0.4819, 0.3912], ["O", 0.9348, 0.4875, 0.0468], ["O", 0.9823, 0.3745, 0.4626], ["O", 0.0054, 0.986, 0.8119], ["O", 0.7996, 0.6569, 0.8194], ["O", 0.5166, 0.8516, 0.3609], ["Zr", 0.0795, 0.8342, 0.0509], ["O", 0.4866, 0.4871, 0.3693], ["Zr", 0.7472, 0.0868, 0.6049], ["O", 0.7444, 0.3975, 0.2969], ["O", 0.1083, 0.6031, 0.5533]]}, "structure_after_r2scan": {"lattice_angstrom": [[11.76, 0.097, -0.064], [0.097, 10.474, -0.303], [-0.064, -0.303, 11.167]], "sites_fractional": [["O", 0.8467, 0.1261, 0.0313], ["O", 0.5343, 0.2986, 0.2257], ["O", 0.2174, 0.5229, 0.2836], ["O", 0.5915, 0.4254, 0.6261], ["O", 0.876, 0.2994, 0.8649], ["O", 0.4794, 0.9692, 0.1256], ["Zr", 0.6861, 0.2221, 0.3261], ["Zr", 0.3681, 0.8936, 0.0124], ["Zr", 0.4602, 0.3763, 0.5079], ["O", 0.1797, 0.2138, 0.7805], ["Zr", 0.5943, 0.4955, 0.2116], ["O", 0.695, 0.4811, 0.8355], ["O", 0.3344, 0.054, 0.5024], ["Zr", 0.0146, 0.1819, 0.8177], ["Zr", 0.239, 0.2058, 0.6025], ["O", 0.4074, 0.2823, 0.6539], ["Zr", 0.2139, 0.7243, 0.2558], ["O", 0.3651, 0.3514, 0.8921], ["O", 0.2038, 0.9192, 0.9386], ["O", 0.0516, 0.7284, 0.86], ["Zr", 0.2614, 0.2259, 0.9643], ["Zr", 0.7591, 0.9562, 0.0696], ["Zr", 0.9007, 0.8305, 0.8092], ["O", 0.6379, 0.0584, 0.9485], ["O", 0.0811, 0.3079, 0.2242], ["O", 0.9703, 0.8081, 0.6451], ["Zr", 0.7045, 0.8177, 0.3775], ["O", 0.7679, 0.9547, 0.7544], ["O", 0.6972, 0.9879, 0.4802], ["O", 0.9037, 0.8618, 0.9968], ["Zn", 0.1606, 0.9033, 0.7751], ["O", 0.0816, 0.1966, 0.9895], ["O", 0.4786, 0.5399, 0.8374], ["O", 0.2289, 0.3999, 0.0663], ["Zr", 0.3306, 0.5359, 0.9763], ["O", 0.1641, 0.01, 0.6283], ["Zr", 0.5043, 0.0145, 0.4999], ["O", 0.1985, 0.409, 0.6114], ["O", 0.4256, 0.8345, 0.5792], ["Zn", 0.0036, 0.9717, 0.5945], ["O", 0.3881, 0.092, 0.9484], ["O", 0.2731, 0.5993, 0.8123], ["O", 0.3315, 0.7488, 0.3832], ["Zr", 0.9389, 0.1992, 0.4605], ["Zr", 0.7272, 0.2266, 0.9275], ["Zr", 0.486, 0.6879, 0.439], ["Zn", 0.9445, 0.6705, 0.5278], ["O", 0.0431, 0.7293, 0.1874], ["O", 0.4243, 0.5797, 0.5795], ["O", 0.5909, 0.7245, 0.757], ["Zr", 0.5943, 0.9207, 0.8101], ["O", 0.6118, 0.6687, 0.2957], ["Zr", 0.604, 0.6416, 0.9386], ["Zr", 0.9667, 0.8677, 0.3022], ["O", 0.3411, 0.2111, 0.1399], ["O", 0.6696, 0.2258, 0.7588], ["O", 0.5783, 0.3023, 0.973], ["O", 0.5446, 0.2009, 0.4467], ["O", 0.4309, 0.4998, 0.1288], ["O", 0.0173, 0.4675, 0.769], ["O", 0.3094, 0.3334, 0.4117], ["O", 0.6676, 0.1036, 0.1789], ["Zr", 0.3438, 0.3793, 0.2342], ["Zr", 0.0723, 0.4933, 0.1496], ["O", 0.8228, 0.5515, 0.5522], ["O", 0.2521, 0.8541, 0.1445], ["O", 0.5691, 0.0301, 0.6681], ["O", 0.4367, 0.7056, 1.0], ["O", 0.2317, 0.7654, 0.6654], ["Zr", 0.5219, 0.356, 0.7919], ["Zr", 0.5073, 0.1474, 0.0895], ["O", 0.1186, 0.2148, 0.4791], ["O", 0.9597, 0.0038, 0.4333], ["O", 0.8709, 0.1903, 0.2865], ["O", 0.6687, 0.8216, 0.9642], ["O", 0.4282, 0.8723, 0.8301], ["O", 0.7676, 0.2256, 0.4962], ["Zr", 0.9891, 0.1653, 0.1465], ["O", 0.6439, 0.711, 0.5246], ["O", 0.6739, 0.555, 0.0713], ["Zr", 0.3998, 0.7008, 0.7258], ["O", 0.8675, 0.752, 0.3988], ["Zr", 0.1264, 0.4235, 0.4298], ["O", 0.03, 0.9853, 0.1683], ["O", 0.9976, 0.5245, 0.3065], ["O", 0.1301, 0.8373, 0.3872], ["O", 0.7928, 0.8874, 0.231], ["O", 0.1885, 0.634, 0.058], ["Zr", 0.137, 0.5726, 0.6989], ["Zr", 0.8832, 0.4978, 0.8686], ["Zr", 0.6936, 0.584, 0.6544], ["Zr", 0.2572, 0.8761, 0.5196], ["O", 0.918, 0.1395, 0.6473], ["Zn", 0.8562, 0.483, 0.3829], ["O", 0.9452, 0.5002, 0.0318], ["O", 0.9669, 0.3822, 0.4751], ["O", 0.008, 0.9963, 0.8186], ["O", 0.8191, 0.6606, 0.7877], ["O", 0.5294, 0.8761, 0.3774], ["Zr", 0.0869, 0.8148, 0.0254], ["O", 0.4735, 0.4958, 0.3628], ["Zr", 0.7394, 0.101, 0.6297], ["O", 0.7242, 0.4074, 0.3051], ["O", 0.0973, 0.5981, 0.5247]]}, "run_times": ["r²SCAN and HSE06 on the channel's crystal in our DFT code (4 atoms): 11 s on 16 vCPUs (Intel Xeon).", "melt, quench and vibrations of the glass with PET-MAD, 6 runs (104 atoms): 1,054 to 2,416 s each on 4 vCPUs (AMD EPYC, Intel Xeon).", "r²SCAN relaxation of the glass in our DFT code, 6 runs (104 atoms): 164 to 324 s each on 16 vCPUs (AMD EPYC, Intel Xeon).", "levels of the glass in our DFT code, once with HSE06 and twice with dielectric-dependent PBE0, 6 runs (104 atoms): 260 to 695 s each on 16 vCPUs (AMD EPYC, Intel Xeon).", "melt and quench of the insulator on the channel with PET-MAD, 10 runs (284 atoms): 1,395 to 2,410 s each on 16 vCPUs (AMD EPYC).", "r²SCAN relaxation of the stack in our DFT code, 10 runs (374 atoms): 320 to 895 s each on 16 vCPUs (AMD EPYC, Intel Xeon)."]}